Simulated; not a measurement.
{"formula": "C11H12N2S", "space_group": "P-1", "property": "electric field gradients and quadrupole couplings", "method": {"name": "r²SCAN+rVV10", "program": "dft", "known_error": "In our tests on 74 crystals, 83 quadrupole couplings of various elements lay typically 10% from the measured ones, and within 25% four times in five, though small ones can be far off."}, "notes": ["The gradients are for atoms at rest. Vzz is the tensor's principal value of largest size. A coupling is the size of eQVzz/h, for the isotope's tabulated quadrupole moment Q (Stone, IAEA, INDC(NDS)-0833, 2021). A site's number counts its element's sites in the structure's order.", "Our tests had no ²H, and no ¹⁴N in a molecule. Where water or a CH₃, NH₃ or NH₄ group turns, a measured coupling is an average, and can be far smaller.", "The remaining notes are on the crystal's structure and ground state.", "In a crystal of molecules, the gap in r²SCAN+rVV10 was typically 35 to 45% narrower than by G₀W₀ in our tests."], "caution": "Some of these results are doubtful; see the notes after them.", "structure": {"cell": {"a": 6.514, "b": 8.262, "c": 9.303, "alpha": 89.72, "beta": 72.7, "gamma": 80.51}, "sites": [["C", "2i", 0.0418, 0.3295, 0.2924], ["C", "2i", 0.0685, 0.3515, 0.1394], ["C", "2i", 0.0828, 0.0631, 0.7958], ["C", "2i", 0.0756, 0.706, 0.4713], ["C", "2i", 0.1265, 0.9271, 0.2469], ["C", "2i", 0.2266, 0.3025, 0.3449], ["C", "2i", 0.2732, 0.2571, 0.6029], ["C", "2i", 0.2829, 0.0866, 0.667], ["C", "2i", 0.2793, 0.344, 0.0441], ["C", "2i", 0.4383, 0.2972, 0.2506], ["C", "2i", 0.4605, 0.3179, 0.0989], ["H", "2i", 0.057, 0.1532, 0.8882], ["H", "2i", 0.0714, 0.6265, 0.903], ["H", "2i", 0.1048, 1.0098, 0.3434], ["H", "2i", 0.1153, 0.9416, 0.8401], ["H", "2i", 0.2032, 0.3525, 0.6934], ["H", "2i", 0.2565, 0.9617, 0.1531], ["H", "2i", 0.3122, -0.0063, 0.5761], ["H", "2i", 0.3064, 0.3607, 0.9245], ["H", "2i", 0.4253, 0.0648, 0.7083], ["H", "2i", 0.3786, 0.6817, 0.9794], ["H", "2i", 0.4365, 0.2791, 0.5424], ["H", "2i", 0.4226, 0.7184, 0.7062], ["N", "2i", 0.1462, 0.2819, 0.4972], ["N", "2i", 0.1448, 0.6773, 0.5904], ["S", "2i", 0.2448, 0.723, 0.2898]], "relaxed_in": "r²SCAN+rVV10", "starting_structure": "a measured one from the Crystallography Open Database"}, "values": {"sites": {"C1": {"Vzz_1e21_V_per_m2": -2.0, "asymmetry": 0.56}, "C2": {"Vzz_1e21_V_per_m2": 2.38, "asymmetry": 0.28}, "C3": {"Vzz_1e21_V_per_m2": -0.66, "asymmetry": 0.99}, "C4": {"Vzz_1e21_V_per_m2": -1.36, "asymmetry": 0.45}, "C5": {"Vzz_1e21_V_per_m2": 2.78, "asymmetry": 0.12}, "C6": {"Vzz_1e21_V_per_m2": -2.69, "asymmetry": 0.1}, "C7": {"Vzz_1e21_V_per_m2": 3.61, "asymmetry": 0.28}, "C8": {"Vzz_1e21_V_per_m2": -0.66, "asymmetry": 0.89}, "C9": {"Vzz_1e21_V_per_m2": 2.5, "asymmetry": 0.1}, "C10": {"Vzz_1e21_V_per_m2": 2.43, "asymmetry": 0.36}, "C11": {"Vzz_1e21_V_per_m2": 2.57, "asymmetry": 0.1}, "H1": {"Vzz_1e21_V_per_m2": 2.72, "asymmetry": 0.03, "isotope": "2H", "quadrupole_coupling_size_MHz": 0.188, "highest_NQR_line_MHz": 0.142}, "H2": {"Vzz_1e21_V_per_m2": 2.89, "asymmetry": 0.05, "isotope": "2H", "quadrupole_coupling_size_MHz": 0.2, "highest_NQR_line_MHz": 0.153}, "H3": {"Vzz_1e21_V_per_m2": 2.77, "asymmetry": 0.03, "isotope": "2H", "quadrupole_coupling_size_MHz": 0.192, "highest_NQR_line_MHz": 0.145}, "H4": {"Vzz_1e21_V_per_m2": 2.73, "asymmetry": 0.03, "isotope": "2H", "quadrupole_coupling_size_MHz": 0.188, "highest_NQR_line_MHz": 0.143}, "H5": {"Vzz_1e21_V_per_m2": 2.68, "asymmetry": 0.07, "isotope": "2H", "quadrupole_coupling_size_MHz": 0.185, "highest_NQR_line_MHz": 0.142}, "H6": {"Vzz_1e21_V_per_m2": 2.71, "asymmetry": 0.04, "isotope": "2H", "quadrupole_coupling_size_MHz": 0.187, "highest_NQR_line_MHz": 0.142}, "H7": {"Vzz_1e21_V_per_m2": 2.69, "asymmetry": 0.02, "isotope": "2H", "quadrupole_coupling_size_MHz": 0.186, "highest_NQR_line_MHz": 0.14}, "H8": {"Vzz_1e21_V_per_m2": 2.89, "asymmetry": 0.07, "isotope": "2H", "quadrupole_coupling_size_MHz": 0.2, "highest_NQR_line_MHz": 0.153}, "H9": {"Vzz_1e21_V_per_m2": 2.73, "asymmetry": 0.02, "isotope": "2H", "quadrupole_coupling_size_MHz": 0.189, "highest_NQR_line_MHz": 0.143}, "H10": {"Vzz_1e21_V_per_m2": 2.88, "asymmetry": 0.07, "isotope": "2H", "quadrupole_coupling_size_MHz": 0.199, "highest_NQR_line_MHz": 0.153}, "H11": {"Vzz_1e21_V_per_m2": 2.64, "asymmetry": 0.08, "isotope": "2H", "quadrupole_coupling_size_MHz": 0.182, "highest_NQR_line_MHz": 0.14}, "H12": {"Vzz_1e21_V_per_m2": 2.73, "asymmetry": 0.08, "isotope": "2H", "quadrupole_coupling_size_MHz": 0.188, "highest_NQR_line_MHz": 0.145}, "N1": {"Vzz_1e21_V_per_m2": -6.41, "asymmetry": 0.04, "Vzz_axis": "at 87° to its shortest bond (to C)", "isotope": "14N", "quadrupole_coupling_size_MHz": 3.17, "highest_NQR_line_MHz": 2.4}, "N2": {"Vzz_1e21_V_per_m2": -7.28, "asymmetry": 0.29, "Vzz_axis": "at 52° to its shortest bond (to C)", "isotope": "14N", "quadrupole_coupling_size_MHz": 3.6, "highest_NQR_line_MHz": 2.96}, "S": {"Vzz_1e21_V_per_m2": -26.1, "asymmetry": 0.66, "isotope": "33S", "quadrupole_coupling_size_MHz": 43.8, "highest_NQR_line_MHz": 23.4}}}, "ground_state": {"method": "r²SCAN+rVV10", "program": "dft", "energy_above_hull_meV_per_atom": 162, "magnetic_order": "none"}, "notes_on_the_results": {"notes": ["By Löwdin's projections, N1's p orbital along the axis of Vzz holds 1.50 electrons, and the two across it 1.19 each on average; N2's p orbital along the axis of Vzz holds 1.57 electrons, and the two across it 1.18 each on average. These counts move charge from anions to cations, so they compare only between sites with like neighbours, and to about 0.03 electron. In our tests such counts followed large changes of a gradient, but not always those of about 10%.", "Where the asymmetry is near 1, Vzz's sign and axis say little.", "The remaining notes are on the crystal's structure and ground state.", "Its volume ends 6% smaller than in the measured structure from which it began. The calculation leaves out thermal and zero-point expansion."]}, "run_times": {"this_property": ["r²SCAN+rVV10 single point with electric field gradients (52 atoms, 90 k-points): 21 s on 16 vCPUs (AMD EPYC).", "r²SCAN+rVV10 single point (52 atoms, 90 k-points): 29 s on 16 vCPUs (AMD EPYC).", "Together these used 13 vCPU-minutes."]}}